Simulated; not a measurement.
{"formula": "HI8", "space_group": "P-1", "property": "plasma frequency and Fermi velocity", "method": {"name": "r²SCAN+rVV10", "program": "The DFT code and BoltzTraP2 26.3.1", "known_error": "In our tests on 28 metals, its plasma frequencies missed the measured ones by 13% in the median and were mostly too high, most of all in the magnets Fe and FeSn, at 1.7 and 2.6 times the measured."}, "notes": ["BoltzTraP2 interpolated the bands from 7020 irreducible k-points. The sums over the Fermi surface are at 300 K, without spin–orbit coupling. The plasma frequency is Drude's, unscreened. All electrons are taken to have one mean free path λ, which isn't calculated. Correlations that make electrons heavier are left out."], "caution": "Some of these results are doubtful; see the notes after them.", "values": {"plasma_frequency_eV": 4.33, "rms_fermi_velocity_1e5_m_per_s": 11.0, "resistivity_times_mean_free_path_1e-16_ohm_m2": 29.1, "lowest_plasma_frequency_eV": 0.26, "highest_plasma_frequency_eV": 7.49, "resistivity_times_mean_free_path_along_best_axis_1e-16_ohm_m2": 9.72, "resistivity_times_mean_free_path_along_worst_axis_1e-16_ohm_m2": null}, "structure": {"cell": {"a": 6.353, "b": 8.06, "c": 7.835, "alpha": 66.8, "beta": 74.33, "gamma": 73.72}, "sites": [["H", "1a", 0, 0, 0], ["I", "2i", 0.1353, 0.8633, 0.2206], ["I", "2i", 0.1923, 0.3739, 0.7133], ["I", "2i", 0.3349, 0.1448, 0.2643], ["I", "2i", 0.33, 0.6543, 0.7778]], "relaxed_in": "r²SCAN+rVV10", "starting_structure": "a calculated one from the Alexandria database"}, "ground_state": {"method": "r²SCAN+rVV10", "program": "dft", "energy_above_hull_meV_per_atom": 78, "magnetic_order": "none"}, "notes_on_the_results": {"notes": ["The plasma frequency is 7.49 eV along [110], 0.32 at 15° from [10−1] and 0.26 at 8° from [1−11], with a root mean square of 4.33. On their own k-mesh, these sums have 0.23 states per eV and atom at the Fermi level.", "The resistivity times λ is 9.72 × 10⁻¹⁶ Ω m² along [110], 4900 at 15° from [10−1] and 7700 at 7° from [1−11], with a harmonic mean of 29.1. A product of over 999 isn't given as a value, since it is only rough, and the k-mesh's noise can make it far too low.", "Its free electrons move almost only along one direction. Such a metal often opens a gap by a Peierls distortion, which needs a larger cell or less symmetry than the relaxation allows.", "The remaining notes are on the crystal's structure and ground state.", "In our runs, under 1% of the halogen-rich crystals that began from a measured structure were metals without moments. So the real crystal may distort, split its valences or take moments, and have a gap, though HSE06 seldom opened one in such a metal's own structure."]}, "run_times": {"this_property": ["r²SCAN+rVV10 single point with band energies, 13 runs (9 atoms, 150 k-points): from 29 s (bands at 320 k-points) to 2.0 min (bands at 1,755 k-points) on 16 vCPUs (Intel Xeon), summing to 14 min.", "BoltzTraP2, band interpolation and Boltzmann transport, 4 runs (9 atoms, 4 bands): from 2 s (110 irreducible k-points) to 22 s (2,363 irreducible k-points) on 4 vCPUs (AMD EPYC), summing to 31 s.", "BoltzTraP2, band interpolation and Boltzmann transport (9 atoms, 4 bands, 7,020 irreducible k-points): 2.3 min on 32 vCPUs (AMD EPYC).", "Together these used 5.0 vCPU-hours."]}}